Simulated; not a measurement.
{"formula": "Er5Mo2O12", "space_group": "C2", "property": "orbital make-up of the electronic states", "method": {"name": "r²SCAN+U (U = 2.7 eV on Mo), with Löwdin's projections of the states", "program": "our DFT code", "known_error": "In our tests on eleven compounds of Cr to Ni, VASP's U, which acts on other orbitals than our DFT code's, gave the d states 1 to 9 points more of the valence edge, in one made the lowest empty state another band's, and moved the d states' centre up by up to 0.4 eV and the anion's p down by up to 0.6 in the five where those were compared, while another choice of orbitals often changes a share by 10 to 60% of itself."}, "notes": ["Our DFT code projects the states on free atoms' orbitals, made orthogonal by Löwdin's method, and our own script averages over energy, so counts and shares are approximate.", "A shell's centre is the mean energy of the middle 80% of its filled states, over all its element's atoms, and its marks are the means around their 10% and 90% points. Its count includes its share of the bonds, so a formally empty shell has one too.", "What a shell has below the lowest energy that is counted, as in the 2s bands of N, O and F, is left out, so its count can be short.", "Energies are from the valence-band top, and states are counted down to −12 eV. A shell may have gaps between its marks, so its centre is a mean and needn't be a level. Weight in a distant band can pull a mark far out, and the centre too.", "The U lowers the filled states of the shell that it acts on and raises the empty ones, so these figures depend on its size.", "The shares of the highest filled and the lowest empty state are means over any states that are degenerate with them. Those within 0.3 eV can differ, since a flatter band nearby can outweigh that state.", "The rest of the states lies in shells that aren't named, such as most elements' outer s, or in no orbital, as between the atoms. Most metals' empty p shells aren't projected on, so their neighbours' counts and shares take in part of that weight.", "The d shell of Er is wide enough to take in part of the neighbours' states, so its weight in the filled states can be too high.", "The remaining notes are on the crystal's structure and ground state.", "Er is calculated as trivalent, with its 4f electrons held in the core, so their moment and levels are left out. Its PAW file is pslibrary's, regenerated with an added f projector that was set by agreement with VASP.", "The gap in r²SCAN+U may be too narrow, but a U on Mo or W can also open a gap in a crystal that is really a metal.", "r²SCAN+U can choose the wrong magnetic order, or give one to a crystal that really has none.", "A U can give moments to a compound with one d electron that really has none, as it does the metal SrVO₃, and VO₂, whose ions really pair.", "With a U, an order of the d orbitals can distort a crystal far more than it really does."], "caution": "The crystal's structure or ground state is in some doubt; see the notes after the results.", "values": {"filled_shells": {"Er 5d": {"electrons_per_atom": 1.2, "centre_eV": -3.86, "lower_mark_eV": -5.8, "upper_mark_eV": -2.3}, "Mo 4d": {"electrons_per_atom": 3.7, "centre_eV": -4.66, "lower_mark_eV": -6.8, "upper_mark_eV": -0.8}, "O 2p": {"electrons_per_atom": 4.9, "centre_eV": -3.58, "lower_mark_eV": -5.9, "upper_mark_eV": -2.0}}, "shares_within_0.3_eV_of_the_valence_band_top_percent": {"Mo 4d": 48, "O 2p": 44, "Er 5d": 4, "the rest": 4}, "shares_within_0.3_eV_of_the_conduction_band_bottom_percent": {"Mo 4d": 66, "O 2p": 26, "Er 5d": 4, "the rest": 3}, "shares_of_the_highest_filled_state_percent": {"Mo 4d": 47, "O 2p": 45, "Er 5d": 5, "the rest": 3}, "shares_of_the_lowest_empty_state_percent": {"Mo 4d": 74, "O 2p": 19, "Er 5d": 4, "the rest": 2}}, "structure": {"cell": {"a": 12.12, "b": 5.702, "c": 7.407, "beta": 107.99}, "sites": [["Er", "2a", 0, 0, 0], ["Er", "4c", 0.1862, 0.4955, 0.3214], ["Er", "4c", 0.1958, 0.4996, 0.8615], ["Mo", "2b", 0, 0.2054, 0.5], ["Mo", "2b", 0, 0.7613, 0.5], ["O", "4c", 0.0003, 0.4869, 0.6861], ["O", "4c", 0.0014, 0.9852, 0.2955], ["O", "4c", 0.1531, 0.2496, 0.0718], ["O", "4c", 0.1559, 0.7452, 0.0761], ["O", "4c", 0.1607, 0.2504, 0.5838], ["O", "4c", 0.1701, 0.7328, 0.5855]], "relaxed_in": "r²SCAN+U (U = 2.7 eV on Mo)", "starting_structure": "a calculated one from the Materials Project"}, "ground_state": {"method": "r²SCAN+U", "program": "our DFT code", "energy_above_hull_meV_per_atom": 0, "magnetic_order_without_4f_moments": "antiferromagnetic"}, "notes_on_the_results": {"notes": ["The remaining notes are on the crystal's structure and ground state.", "The crystal's relaxation began in space group C2/m with 19 atoms in the primitive cell, and didn't keep that symmetry.", "The electrons with a U may settle in several states, and this is the lowest that a search found in this cell."]}, "run_times": {"this_property": ["Our DFT code, r²SCAN+U single point with density of states (38 atoms, 48 k-points, 432-point k-mesh for the density of states, spin-polarised): 16 min on 16 vCPUs (AMD EPYC)."]}}